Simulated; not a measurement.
{"formula": "BaCu2F6", "space_group": "P2_1/m", "property": "magnetic ground state among collinear orders", "method": {"name": "r²SCAN", "program": "dft", "known_error": "On insulators without a U in our tests, it told rightly whether a magnet has a net moment or is an antiferromagnet in 124 of 135, missed measured ordered moments by 0.4 μB on average, and gave an order to 9 of 22 that really have none. Its competing phases and elements may have used one too. Put on one zero, their energies agreed within 0.13 meV per atom in nine of ten, but about one magnetic run in fifty ended in another state."}, "notes": ["The moments are spins alone, and a site's is that within a sphere whose radius is about 0.4 of its atom's shortest bond.", "A label such as F2 counts that element's sites, in the structure's order."], "caution": "Some of these results are doubtful; see the notes after them.", "structure": {"cell": {"a": 5.039, "b": 9.261, "c": 5.668, "beta": 90.7}, "sites": [["Ba", "2e", 0.1422, 0.25, 0.0284], ["Cu", "4f", 0.2625, 0.5796, 0.4347], ["F", "2e", 0.6191, 0.25, 0.8364], ["F", "2e", 0.9154, 0.25, 0.4533], ["F", "4f", 0.0286, 0.0239, 0.7554], ["F", "4f", 0.4443, 0.0955, 0.3481]], "relaxed_in": "r²SCAN", "starting_structure": "a calculated one from the Alexandria database"}, "values": {"magnetic_order": "antiferromagnetic", "kind_of_order_is_decided_in_this_method": true, "net_moment_μB_per_formula_unit": 0.0, "site_moments_μB": {"Cu": [0.77, -0.77], "F2": [0.1, -0.1], "F3": [0.06, -0.06]}}, "ground_state": {"method": "r²SCAN", "program": "dft", "energy_above_hull_meV_per_atom": 30}, "notes_on_the_results": {"notes": ["By their coarse meshes of k-points, the list's energies can be several meV off.", "The runs in the list of orders had another structure, spin state or filling of the orbitals than the ground state, so their energies don't measure the coupling of its spins.", "The crystal's relaxation began in space group P-31m with 9 atoms in the primitive cell, and didn't keep that symmetry.", "Spins are opposed in all of the Cu–Cu pairs at 2.90 Å and in none at 3.13 Å. The spins form (100) layers 2.4 to 2.6 Å apart, two up and two down.", "This is the lowest state found from 21 collinear starts. The list's distances and energies, per Cu, are from rougher runs with fewer k-points, on one structure from earlier in the search, far from the final one. With the two compared states relaxed and with the full k-points, this state lies 1.8 meV per Cu below parallel spins. The list leaves out further states, from +0.8 up. In the list, the states at 0 and +84 are metals.", "Parallel spins gain 313 meV per Cu on leaving the crystal's symmetry, under which the electrons share a degenerate level's orbitals equally. That comes from filling some of those orbitals rather than others, together with the distortion, and mostly from the filling if the atoms hardly move. The comparison of the orders allows for it.", "Without a U, the gap in r²SCAN of a compound with moments on an open d shell can be several times too narrow."]}}